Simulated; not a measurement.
{"formula": "AgAuZn3", "space_group": "Cmcm", "property": "orbital make-up of the electronic states", "method": {"name": "r²SCAN, with Löwdin's projections of the states", "program": "our DFT code", "known_error": "In our tests on 61 crystals, our DFT code and VASP agreed within 0.05 eV on a centre and 1 point on a share nine times in ten, but another choice of orbitals often changes a share by 10 to 60% of itself, and typically moves a centre by 0.1 eV, or by 0.3 for an early metal's d and 0.7 for a metal's p."}, "notes": ["Our DFT code projects the states on free atoms' orbitals, made orthogonal by Löwdin's method, and our own script averages over energy, so counts and shares are approximate.", "A shell's centre is the mean energy of the middle 80% of its filled states, over all its element's atoms, and its marks are the means around their 10% and 90% points. Its count includes its share of the bonds, so a formally empty shell has one too.", "In our tests against measurement (in arXiv:1505.05245 and arXiv:2007.11150), r²SCAN put the d states of Zn and Cd 1.6 to 3.2 eV too high.", "Energies are from the Fermi level, and states are counted down to −12 eV, or −17 for Zn 3d. A shell may have gaps between its marks, so its centre is a mean and needn't be a level. Weight in a distant band can pull a mark far out, and the centre too.", "Densities of states are of both spins, and are converged to about 5%, except beside narrow peaks and in dips. Those at the Fermi level are averaged over about 0.1 eV, so beside a steep edge they take in its tail.", "These states are calculated without spin–orbit coupling, which would split Au 5d."], "caution": "Some of these results are doubtful; see the notes after them.", "structure": {"cell": {"a": 5.155, "b": 12.988, "c": 4.863}, "sites": [["Ag", "4c", 0, 0.4409, 0.25], ["Au", "4c", 0, 0.8208, 0.25], ["Zn", "4a", 0, 0, 0], ["Zn", "8g", 0.2459, 0.6512, 0.25]], "relaxed_in": "r²SCAN", "starting_structure": "a calculated one from the Alexandria database"}, "values": {"filled_shells": {"Ag 4d": {"electrons_per_atom": 9.9, "centre_eV": -4.95, "lower_mark_eV": -6.1, "upper_mark_eV": -3.9}, "Au 5d": {"electrons_per_atom": 9.8, "centre_eV": -5.1, "lower_mark_eV": -7.0, "upper_mark_eV": -3.9}, "Zn 3d": {"electrons_per_atom": 10.0, "centre_eV": -7.85, "lower_mark_eV": -8.6, "upper_mark_eV": -7.1}}, "states_at_the_fermi_level_per_eV_per_atom": 0.26, "mean_states_per_eV_per_atom_in_ranges_from_the_fermi_level": {"−1.5 to 0 eV": 0.25, "−0.3 to 0 eV": 0.25, "0 to 0.3 eV": 0.26, "0 to 1.5 eV": 0.25}, "shares_at_the_fermi_level_percent": {"Au 5d": 4, "Ag 4d": 3, "Zn 3d": 1, "the rest": 92}, "states_at_the_fermi_level_per_eV_per_atom_of_its_element": {"Ag 4d": 0.034, "Au 5d": 0.049, "Zn 3d": 0.006}}, "ground_state": {"method": "r²SCAN", "program": "our DFT code", "energy_above_hull_meV_per_atom": 65, "magnetic_order": "none"}, "notes_on_the_results": {"notes": ["Within 1.5 eV of the Fermi level the density of states, per eV and atom and averaged over about 0.1 eV, is highest (0.30) at +0.65 eV. Within 1.5 eV of the Fermi level it is lowest (0.20) at the upper end of that range.", "The rest of the states lies in shells that aren't named, such as most elements' outer s, or in no orbital, as between the atoms. At the Fermi level it is so large that the named shells are a poor description. Most metals' empty p shells aren't projected on, so their neighbours' counts and shares take in part of that weight."]}, "run_times": {"this_property": ["Our DFT code, r²SCAN single point with density of states (10 atoms, 448 k-points, 14×14×14 k-mesh for the density of states): 49 s on 16 vCPUs (Intel Xeon)."]}}